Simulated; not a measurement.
{"formula": "CsTl5O8", "space_group": "C2/m", "property": "relaxed structure and formation energy", "method": {"name": "r²SCAN", "program": "our DFT code", "known_error": "On oxides and halides in our tests, it missed measured formation enthalpies by 0.07 eV per atom and volumes by 1% on average. Its competing phases and elements may have used any of our builds. Put on one zero, their energies agreed within 0.13 meV per atom in nine of ten, but about one magnetic run in fifty ended in another state."}, "notes": ["A learned potential took the relaxation's first steps, and DFT finished it. No distortion of lower symmetry was looked for, except any that an order of spins or orbitals brings, so the crystal may be unstable against one.", "The values with spin–orbit coupling rest on a further run, with no atom moved. All the others leave it out. In our tests on six compounds, our DFT code and VASP differed by 0.01 eV per atom on average in the coupling's effect on the formation energy.", "The hull is built from a list of measured and predicted phases of these elements, in the same method. Most of those were relaxed by a learned potential and then loosely by DFT, which in a few left the potential's cell as it was.", "Without spin–orbit coupling, which lowers free atoms of Tl, Pb, Bi and Po, the cohesive energy is too high.", "A label such as Tl1 counts that element's sites, in the structure's order.", "The formation energy is relative to bcc Cs, hcp Tl and O₂ molecules.", "Our list of phases has no other structure of this formula, so none was compared."], "caution": "Some of these results are doubtful; see the notes after them.", "values": {"formation_energy_eV_per_atom": -0.848, "energy_above_hull_meV_per_atom": 35, "cohesive_energy_eV_per_atom": 3.26, "band_gap_eV": 0.58, "gap_is_direct": false, "least_direct_gap_eV": 0.65, "density_g_per_cm3": 9.18, "volume_Å3_per_atom": 16.57, "magnetic_order": "none", "formation_energy_with_spin_orbit_eV_per_atom": -0.816, "band_gap_with_spin_orbit_eV": 0.58, "least_direct_gap_with_spin_orbit_eV": 0.64, "dimensions_of_bonding": 3, "is_polar": false, "nearest_neighbours_Å": {"Tl–O": 2.12, "Cs–O": 3.09}, "neighbours": {"Cs": "10 O (4 at 3.09, 4 at 3.44 and 2 at 3.73 Å), 2 Cs at 3.50 Å and 2 Tl at 3.74 Å", "Tl1": "6 O (2 at 2.24 and 4 at 2.31 Å) [TlO₆ octahedron, angles 81 to 99°]", "Tl2": "6 O (4 at 2.12 to 2.27 and 2 at 2.62 Å)", "Tl3": "6 O (2 at 2.24, 2 at 2.26 and 2 at 2.45 Å) [TlO₆ octahedron, angles 78 to 102°]", "O1": "4 Tl (1 at 2.26, 1 at 2.27 and 2 at 2.31 Å) and 1 Cs at 3.73 Å", "O2": "5 Tl (1 at 2.12, 2 at 2.45 and 2 at 2.62 Å)", "O3 and O4": "3 Tl at 2.23 to 2.26 Å and 2 Cs at 3.09 to 3.44 Å"}, "shortest_distances_of_other_pairs_Å": {"Tl–Tl": 3.27}, "lowest_mixture_of_other_formulas": [{"formula": "CsTl3O5", "space_group": "Pnma", "share_of_atoms": 0.643, "formation_energy_eV_per_atom": -0.939, "structure_is_from": "the Materials Project"}, {"formula": "Tl2O3", "space_group": "Ia-3", "share_of_atoms": 0.357, "formation_energy_eV_per_atom": -0.783, "structure_is_from": "the Materials Project"}], "energy_above_that_mixture_meV_per_atom": 35}, "structure": {"cell": {"a": 16.819, "b": 3.497, "c": 8.157, "beta": 104.67}, "sites": [["Cs", "2a", 0, 0, 0], ["Tl", "2d", 0, 0.5, 0.5], ["Tl", "4i", 0.1559, 0, 0.4182], ["Tl", "4i", 0.2004, 0, 0.8329], ["O", "4i", 0.0844, 0, 0.6195], ["O", "4i", 0.2704, 0, 0.3549], ["O", "4i", 0.3263, 0, 0.0174], ["O", "4i", 0.4229, 0, 0.6875]], "relaxed_in": "r²SCAN", "before_relaxation": {"source": "a calculated one, made by putting other elements into a structure from the Materials Project or the Crystallography Open Database and relaxing it with the learned potential PET-OMat", "space_group": "C2/m", "cell": {"a": 17.091, "b": 3.554, "c": 8.296, "beta": 104.5}, "sites": [["Cs", "2a", 0, 0, 0], ["Tl", "2d", 0, 0.5, 0.5], ["Tl", "4i", 0.1553, 0, 0.42], ["Tl", "4i", 0.2016, 0, 0.8329], ["O", "4i", 0.0847, 0, 0.6191], ["O", "4i", 0.2687, 0, 0.3531], ["O", "4i", 0.3265, 0, 0.021], ["O", "4i", 0.4233, 0, 0.6873]]}}, "notes_on_the_results": {"notes": ["With a gap as narrow as this crystal's, r²SCAN can put the wrong valley lowest, as it does in Ge.", "Through its 6 O, Tl1 shares edges with 6 Tl, and corners with 4 Tl (Tl–O–Tl 130°). Through its 6 O, Tl2 shares a face with 1 Tl, edges with 6 Tl, and corners with 4 Tl (Tl–O–Tl 119 to 141°). Through its 6 O, Tl3 shares a face with 1 Tl, edges with 4 Tl, and corners with 6 Tl (Tl–O–Tl 119 to 141°). That count leaves out Cs.", "No moments survive from a start with parallel spins.", "The band gap is indirect, from the zone-boundary point k = (0.5, 0.5, 0) to Γ. The least direct gap lies at Γ. Here k is in the reciprocal axes of the conventional cell.", "At its size, the gap in r²SCAN is typically 20 to 40% too narrow, by our tests, and can be under half the real one."]}, "run_times": {"relaxation_and_ground_state": ["The learned potential PET-MAD, first guess at the structure, which DFT may not use (14 atoms): 14 s on 4 vCPUs (AMD EPYC).", "Our DFT code, r²SCAN single point, 2 runs (14 atoms, 60 k-points): 17 s and 29 s (spin-polarised) on 4 vCPUs (Intel Xeon).", "Our DFT code, r²SCAN single point (14 atoms, 192 k-points): 5 s on 16 vCPUs (AMD EPYC).", "Our DFT code, r²SCAN relaxation (14 atoms, 96 k-points, 5 steps): 5 s on 16 vCPUs (AMD EPYC).", "Our DFT code, r²SCAN single point with band energies (14 atoms, 108 k-points, bands at 178 k-points): 7 s on 16 vCPUs (AMD EPYC).", "Our DFT code, r²SCAN single point with band energies (14 atoms, 108 k-points, bands at 27 k-points): 30 s on 4 vCPUs (Intel Xeon).", "Our DFT code, r²SCAN+SOC single point with band energies (14 atoms, 60 k-points, bands at 12 k-points): 17 s on 16 vCPUs (Intel Xeon).", "Together these used 15 vCPU-minutes."]}}